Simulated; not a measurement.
{"formula": "Cu2Te", "space_group": "C2/m", "property": "band gap", "method": {"name": "HSE06, without phonons or spin–orbit coupling, but for the values that name the coupling", "program": "dft", "known_error": "In our tests HSE06 closed several narrow gaps, of up to 0.3 eV, and an optical one of 0.75 eV. A zero can also be false where the real crystal has a lower symmetry."}, "notes": ["The calculation keeps the crystal's symmetry, so it could miss a gap that needs orbitals or charges to order, or atoms to pair."], "structure": {"cell": {"a": 7.808, "b": 3.879, "c": 7.524, "beta": 99.45}, "sites": [["Cu", "4i", 0.0217, 0, 0.3367], ["Cu", "4i", 0.3414, 0, 0.4432], ["Te", "4i", 0.305, 0, 0.7923]], "relaxed_in": "r²SCAN+rVV10", "starting_structure": "a calculated one from the Alexandria database"}, "values": {"band_gap_eV": 0.0, "band_gap_with_spin_orbit_eV": 0.0}, "measured": ["Measured on Cu2Te (phase not stated): optical gap 1.04 eV (optical).", "Measured on Cu2Te (phase not stated): optical gap 1.08 eV.", "Measured on Cu2Te (phase not stated): optical gap 1.04 eV (approximate value, optical)."], "ground_state": {"method": "r²SCAN+rVV10", "program": "dft", "energy_above_hull_meV_per_atom": 12, "band_gap_eV": 0.0, "band_gap_with_spin_orbit_eV": 0.0, "magnetic_order": "none"}, "notes_on_the_results": {"notes": ["When HSE06 is made self-consistent with spin–orbit coupling, there is still no gap."]}, "run_times": {"this_property": ["HSE06 single point with band energies (6 atoms, 147 k-points, bands at 9 k-points): 16 s on 16 vCPUs (AMD EPYC).", "HSE06 single point (6 atoms, 147 k-points): 21 s on 16 vCPUs (AMD EPYC).", "r²SCAN+SOC single point with band energies (6 atoms, 288 k-points, with a search for the band edges over many further k-points): 19 s on 16 vCPUs (AMD EPYC).", "HSE06+SOC single point with band energies (6 atoms, 147 k-points, bands at 4 k-points): 2.9 min on 16 vCPUs (AMD EPYC).", "r²SCAN single point, 2 runs (6 atoms): 6 s (80 k-points) and 24 s (784 k-points) on 4 vCPUs (AMD EPYC).", "r²SCAN single point with band energies (6 atoms, 384 k-points, bands at 546 k-points): 10 s on 16 vCPUs (AMD EPYC).", "Together these used 66 vCPU-minutes."]}}